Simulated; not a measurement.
{"formula": "In3AlAs4", "space_group": "P-43m", "property": "point defect", "of": {"defect": "Mg on In's site"}, "method": {"name": "r²SCAN+rVV10 supercell at one k-point, searched from several starting structures in PBEsol, corrected for its size, and set against HSE06's band edges, with the energies of the states that are stable or nearly so from a larger supercell of 96 atoms", "program": "VASP 6.6.1, with our DFT code for the band edges and the permittivity, and pydefect 0.10.1 for the correction", "known_error": "Twenty-four acceptors' levels were 0.26 eV from measured ones on average, and mostly too deep; formation energies were 0.5 eV off for Schottky and Frenkel pairs, nearly all in halides, and a like calculation of neutral oxygen vacancies was 0.8 eV off; those tests had no larger supercell, with which 21 acceptors' error fell from 0.22 to 0.16 eV."}, "notes": ["Charges from +1 to −1 were calculated, in a supercell of 48 atoms whose images lie 10.3 Å apart. There, at one mean-value k-point, away from Γ, VASP relaxed eight defect structures with PBEsol, and then, with r²SCAN+rVV10, the best at each charge that the defect held. A relaxation stops, often at its first step in the second functional, once it is predicted to gain under 4 meV more in the first or 8 meV in the second, and that gain is counted. One that runs out of steps may have up to 50 meV left. The size correction (after Kumagai and Oba) uses a static permittivity of 13.6.", "Only the nearest neighbours are listed, so longer bonds may be left out."], "caution": "Some of these results are doubtful; see the notes after them.", "structure": {"cell": {"a": 5.972}, "sites": [["In", "3c", 0, 0.5, 0.5], ["Al", "1a", 0, 0, 0], ["As", "4e", 0.2391, 0.2391, 0.2391]], "relaxed_in": "r²SCAN+rVV10", "starting_structure": "an ordered model of a disordered alloy, made by putting other elements into a structure from the Materials Project or the Crystallography Open Database and relaxing it with the learned potential PET-OMat"}, "values": {"host_band_gap_eV": 1.03, "stable_charges": [0, -1], "transition_levels": [{"charges": "0/-1", "above_valence_band_eV": 0.04, "below_conduction_band_eV": 0.99, "kind": "shallow acceptor"}], "formation_energy_with_fermi_level_at_valence_band_top_eV": {"0": 0.94, "-1": 0.98}, "formation_energy_with_fermi_level_in_mid_gap_eV": 0.47, "growth_for_these_energies": {"favours_the_defect": "most", "chemical_potentials_from_elements_at_0_K_eV": {"Mg": -1.26, "In": -0.66}, "in_equilibrium_with": ["the phases into which the crystal would decompose, in its place", "solid InAlAs₂ from Alexandria", "solid Mg₃As₂ from the Materials Project", "solid MgAs₄ from the Materials Project"]}}, "ground_state": {"method": "r²SCAN+rVV10", "program": "our DFT code", "energy_above_hull_meV_per_atom": 8, "magnetic_order": "none"}, "notes_on_the_results": {"notes": ["Aligned by the mean electrostatic potential, HSE06's valence-band top lies 0.16 eV below r²SCAN+rVV10's, and its conduction-band bottom 0.13 eV above r²SCAN+rVV10's, whose gap is 0.74 eV with the supercell's settings. Unless it is said below, a deep level stays put while those edges move, so its depth changes by that edge's shift.", "With r²SCAN+rVV10, VASP also relaxed the states that are stable or nearly so in a larger supercell, of 96 atoms whose images lie 14.6 Å apart, and corrected them likewise. That changed their energies by −0.01 eV at −1. The results include those changes, while the structures and any other state's energy are the first cell's. Counting from the valence-band top, the first cell alone gave (0/−1) shallow, about 0.044 eV from the valence-band top by a hydrogen-like model.", "The level (0/−1) is shallow: no deeper state of its hole was found by a search that began in PBEsol, and a hydrogen-like model with a calculated band mass of 0.59 free-electron masses binds it by roughly 0.044 eV.", "At a charge of −1, it has 4 As at 2.56 Å, where In had 4 As at 2.63 Å.", "These energies put the crystal 8 meV per atom above its competing phases of other formulas, which is within the functional's error, so it is taken as level with them, which narrows the chemical potentials' range or fixes them.", "With the Fermi level at the valence-band top, the formation energy is 2.28 eV at a charge of +1. By these runs that charge is never stable, and in a larger cell the defect may not keep it.", "With the Fermi level less than 0.05 eV below the conduction-band bottom its energy is below zero, so it would form until it had pushed the Fermi level back.", "The remaining notes are on the crystal's structure and ground state.", "At its size, the gap in r²SCAN+rVV10 is typically 20 to 40% too narrow, by our tests, and can be under half the real one."]}, "run_times": {"this_property": ["Our DFT code, r²SCAN single point, 2 runs (8 atoms): 5 s (54 k-points) and 7 s (256 k-points) on 4 vCPUs (AMD EPYC).", "Our DFT code, r²SCAN single point with band energies, 3 runs (8 atoms): from 3 s (5×5×5 k-mesh, bands at 4 k-points) to 12 s (108 k-points, bands at 51 k-points) on 4 vCPUs (AMD EPYC), summing to 20 s.", "Our DFT code, HSE06 single point (8 atoms, 5×5×5 k-mesh): 27 s on 16 vCPUs (AMD EPYC).", "Our DFT code, r²SCAN DFPT Γ-point phonons, permittivity and Born charges with their ground state (8 atoms, 256 k-points, 256-point k-mesh for the density and further k-points of its own for the field's response): 51 s on 16 vCPUs (AMD EPYC).", "pydefect, finite-size charge corrections, 8 runs: 2 s each on 4 vCPUs (AMD EPYC), summing to 16 s.", "Its runs, timed or not, include those on the perfect crystal, and any on an element, but not those behind its hull of competing phases."]}}